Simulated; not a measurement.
{"formula": "SrPt4As6", "space_group": "C2/c", "property": "band gap under pressure", "method": {"name": "r²SCAN, from cells of slightly less and more volume with the shape and atoms relaxed, at 0 K", "program": "dft", "known_error": "In our tests of r²SCAN on nine mostly stiff crystals without moments, the gap's dE/d ln V was on average 1.0 eV from the measured one and its dE/dP 7 meV per GPa, though a soft crystal's error per GPa can be many times that."}, "notes": ["The slopes leave out spin–orbit coupling, which can change them."], "caution": "Some of these results are doubtful; see the notes after them.", "structure": {"cell": {"a": 8.641, "b": 8.371, "c": 12.042, "beta": 90.9}, "sites": [["Sr", "4e", 0, 0.0941, 0.25], ["Pt", "4a", 0, 0, 0], ["Pt", "4b", 0, 0.5, 0], ["Pt", "8f", 0.2158, 0.2099, 0.7503], ["As", "8f", 0.1157, 0.4809, 0.6918], ["As", "8f", 0.1313, 0.2462, 0.9454], ["As", "8f", 0.2484, 0.3709, 0.4436]], "relaxed_in": "r²SCAN", "starting_structure": "a calculated one from the Materials Project"}, "values": {"gap_slope_with_pressure_meV_per_GPa": 5.6, "gap_slope_with_log_volume_eV": -0.72, "least_direct_gap_slope_with_log_volume_eV": -1.47, "hydrostatic_bulk_modulus_GPa": 127}, "ground_state": {"method": "r²SCAN", "program": "dft", "energy_above_hull_meV_per_atom": 0, "band_gap_eV": 0.27, "band_gap_with_spin_orbit_eV": 0.33, "magnetic_order": "none"}, "notes_on_the_results": {"notes": ["With 1% less and more volume (steps of 0.01 in ln V), and the shape and atoms relaxed, the pressure changes by +1.30 and −1.24 GPa, which is a bulk modulus of 127 GPa. Each 1% of volume changes a by 0.38%, b by 0.28% and c by 0.34%, and the angles too.", "The r²SCAN gap changes by +7 meV when squeezed and by −7 meV when stretched, so dE/d ln V is −0.72 eV and dE/dP is 5.6 meV per GPa.", "The least direct gap changes by +15 meV when squeezed and by −15 meV when stretched, so its dE/d ln V is −1.47 eV and its dE/dP is 11.6 meV per GPa.", "A slope of under 1 eV in the volume is within the method's error, so even its sign is unsure.", "The remaining notes are on the crystal's structure and ground state.", "The ground state's band edges weren't searched for again with spin–orbit coupling, so its gap with that may be too wide.", "In r²SCAN, a gap as narrow as this crystal's is often half the real one, or less."]}, "run_times": {"this_property": ["r²SCAN relaxation in a fixed cell, 7 runs (22 atoms, 96 k-points): from 20 s (1 step) to 59 s (4 steps) on 16 vCPUs (AMD EPYC), summing to 4.8 min.", "r²SCAN single point with band energies, 3 runs (22 atoms, bands at 110 k-points): from 29 s (75 k-points) to 45 s (72 k-points) on 16 vCPUs (AMD EPYC), summing to 1.8 min.", "Together these used 1.8 vCPU-hours."]}}